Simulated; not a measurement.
{"formula": "CoNi4Zn", "space_group": "P4/mmm", "property": "magnetic ground state among collinear orders", "method": {"name": "r²SCAN", "program": "dft", "known_error": "On metals of V to Ni other than oxides and halides in our tests, it told rightly whether a magnet has a net moment or is an antiferromagnet in 82 of 96, made strong magnets' net moments 14% too large on average, and gave moments to 13 of 22 that have no magnetic order. Its competing phases and elements may have used any of our builds. Put on one zero, their energies agreed within 0.13 meV per atom in nine of ten, but about one magnetic run in fifty ended in another state."}, "notes": ["The moments are spins alone, and a site's is that within a sphere whose radius is about 0.4 of its atom's shortest bond.", "A label such as Ni1 counts that element's sites, in the structure's order.", "r²SCAN puts the magnetic metals Cr, Fe and Co too low in energy beside many of their compounds, so one that has been made can seem unstable, most of all where that element is among its competing phases.", "Plain r²SCAN's moments in the antiferromagnetic metals that we tested were about right where the measured ones are large, but 1 to 2 μB too high where those are about 2 μB or less. Plain r²SCAN also gives moments, small or large, to many metals that have no magnetic order."], "caution": "Some of these results are doubtful; see the notes after them.", "values": {"magnetic_order": "antiferromagnetic", "kind_of_order_is_decided_in_this_method": false, "net_moment_μB_per_formula_unit": 0.0, "site_moments_μB": {"Co": [2.02, -2.02], "Ni1": [0.42, -0.42], "Ni2": [0.79, -0.79]}, "list_of_orders": [{"order": "the ground state's order (spins opposed in none of the Co–Ni2 pairs at 2.46 Å, none of the Co–Co pairs at 2.50 Å and all of the Ni2–Ni2 pairs at 7.01 Å)", "energy_meV_per_magnetic_atom": -2.6}, {"order": "parallel spins", "energy_meV_per_magnetic_atom": 0}, {"order": "spins opposed in 1/4 of the Co–Ni2 pairs at 2.46 Å, half of the Co–Co pairs at 2.50 Å and none of the Ni2–Ni2 pairs at 7.01 Å (0.4 μB on Ni)", "energy_meV_per_magnetic_atom": 133}]}, "structure": {"cell": {"a": 2.502, "c": 10.418}, "sites": [["Co", "1a", 0, 0, 0], ["Ni", "2g", 0, 0, 0.3279], ["Ni", "2h", 0.5, 0.5, 0.1642], ["Zn", "1d", 0.5, 0.5, 0.5]], "relaxed_in": "r²SCAN", "starting_structure": "a calculated one from the Alexandria database"}, "ground_state": {"method": "r²SCAN", "program": "dft", "energy_above_hull_meV_per_atom": 38}, "notes_on_the_results": {"notes": ["By their coarse meshes of k-points, the list's energies can be several meV off.", "The magnetic order is undecided, since the lowest states are too close to rank with confidence. One of them has a net moment of 3.9 μB per formula unit, and the values are for another. Spins are parallel out to 6.60 Å, and opposed in all of the Ni2–Ni2 pairs at 7.00 Å and in none of the Co–Co pairs at 7.08 Å. That leaves out the Ni atoms with smaller moments. The spins form (001) layers 1.7 to 7.0 Å apart, three up and three down.", "This is the lowest state found from 16 collinear starts. The list's distances and energies, per magnetic atom, are from rougher runs with fewer k-points, on the structure relaxed from parallel spins. With the two compared states relaxed and with the full k-points, this state lies 3.9 meV per magnetic atom below parallel spins. The list leaves out further states, from +150 up. The atoms that count as magnetic here are all of the Co and half of the Ni."]}}